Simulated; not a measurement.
{"formula": "Nb4Ru7Ge6", "space_group": "Im-3m", "property": "orbital make-up of the electronic states", "method": {"name": "r²SCAN, with Löwdin's projections of the states", "program": "our DFT code", "known_error": "In our tests on 61 crystals, our DFT code and VASP agreed within 0.05 eV on a centre and 1 point on a share nine times in ten, but another choice of orbitals often changes a share by 10 to 60% of itself, and typically moves a centre by 0.1 eV, or by 0.3 for an early metal's d and 0.7 for a metal's p."}, "notes": ["Our DFT code projects the states on free atoms' orbitals, made orthogonal by Löwdin's method, and our own script averages over energy, so counts and shares are approximate.", "A shell's centre is the mean energy of the middle 80% of its filled states, over all its element's atoms, and its marks are the means around their 10% and 90% points. Its count includes its share of the bonds, so a formally empty shell has one too.", "Energies are from the Fermi level, and states are counted down to −12 eV, or −17 for Nb 4d, Ge 4s and Ge 4p. A shell may have gaps between its marks, so its centre is a mean and needn't be a level. Weight in a distant band can pull a mark far out, and the centre too.", "Densities of states are of both spins, and are converged to about 5%, except beside narrow peaks and in dips. Those at the Fermi level are averaged over about 0.1 eV, so beside a steep edge they take in its tail.", "The rest of the states lies in shells that aren't named, such as most elements' outer s, or in no orbital, as between the atoms. Most metals' empty p shells aren't projected on, so their neighbours' counts and shares take in part of that weight."], "structure": {"cell": {"a": 8.008}, "sites": [["Nb", "8c", 0.25, 0.25, 0.25], ["Ru", "2a", 0, 0, 0], ["Ru", "12d", 0.25, 0, 0.5], ["Ge", "12e", 0.3083, 0, 0]], "relaxed_in": "r²SCAN", "starting_structure": "a calculated one from the Alexandria database"}, "values": {"filled_shells": {"Nb 4d": {"electrons_per_atom": 4.1, "centre_eV": -3.0, "lower_mark_eV": -6.4, "upper_mark_eV": -0.7}, "Ru 4d": {"electrons_per_atom": 7.4, "centre_eV": -2.88, "lower_mark_eV": -5.5, "upper_mark_eV": -0.8}, "Ge 4s": {"electrons_per_atom": 1.3, "centre_eV": -9.76, "lower_mark_eV": -11.1, "upper_mark_eV": -5.3}, "Ge 4p": {"electrons_per_atom": 2.8, "centre_eV": -4.06, "lower_mark_eV": -6.4, "upper_mark_eV": -1.3}}, "states_at_the_fermi_level_per_eV_per_atom": 0.59, "mean_states_per_eV_per_atom_in_ranges_from_the_fermi_level": {"−1.5 to 0 eV": 0.68, "−0.3 to 0 eV": 0.71, "0 to 0.3 eV": 0.52, "0 to 1.5 eV": 0.91}, "shares_at_the_fermi_level_percent": {"Ru 4d": 68, "Nb 4d": 20, "Ge 4p": 8, "the rest": 4}, "states_at_the_fermi_level_per_eV_per_atom_of_its_element": {"Nb 4d": 0.5, "Ru 4d": 0.98, "Ge 4s": 0.004, "Ge 4p": 0.13}}, "ground_state": {"method": "r²SCAN", "program": "our DFT code", "energy_above_hull_meV_per_atom": 106, "magnetic_order": "none"}, "notes_on_the_results": {"notes": ["Within 1.5 eV of the Fermi level the density of states, per eV and atom and averaged over about 0.1 eV, is highest (1.89) at +0.85 eV. It stays above half of that from +0.63 to +1.13 eV. Within 1.5 eV of the Fermi level it is lowest (0.23) at −0.35 eV."]}, "run_times": {"this_property": ["Our DFT code, r²SCAN single point with density of states (17 atoms, 7×7×7 k-mesh, 12×12×12 k-mesh for the density of states): 13 s on 16 vCPUs (AMD EPYC)."]}}